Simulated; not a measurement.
{"formula": "MgMoRh6", "space_group": "P4/mmm", "property": "plasma frequency and Fermi velocity", "method": {"name": "r²SCAN", "program": "The DFT code and BoltzTraP2 26.3.1", "known_error": "In our tests on 28 metals, its plasma frequencies missed the measured ones by 13% in the median and were mostly too high, most of all in the magnets Fe and FeSn, at 1.7 and 2.6 times the measured."}, "notes": ["BoltzTraP2 interpolated the bands from 2907 irreducible k-points. The sums over the Fermi surface are at 300 K, without spin–orbit coupling. The plasma frequency is Drude's, unscreened. All electrons are taken to have one mean free path λ, which isn't calculated. Correlations that make electrons heavier are left out."], "caution": "The crystal's structure or ground state is in some doubt; see the notes after the results.", "values": {"plasma_frequency_eV": 4.97, "rms_fermi_velocity_1e5_m_per_s": 3.53, "resistivity_times_mean_free_path_1e-16_ohm_m2": 8.33, "lowest_plasma_frequency_eV": 4.28, "highest_plasma_frequency_eV": 5.28, "resistivity_times_mean_free_path_along_best_axis_1e-16_ohm_m2": 7.53, "resistivity_times_mean_free_path_along_worst_axis_1e-16_ohm_m2": 10.5}, "structure": {"cell": {"a": 3.842, "c": 7.664}, "sites": [["Mg", "1a", 0, 0, 0], ["Mo", "1b", 0, 0, 0.5], ["Rh", "1c", 0.5, 0.5, 0], ["Rh", "1d", 0.5, 0.5, 0.5], ["Rh", "4i", 0, 0.5, 0.2579]], "relaxed_in": "r²SCAN", "starting_structure": "a calculated one from the Alexandria database"}, "ground_state": {"method": "r²SCAN", "program": "dft", "energy_above_hull_meV_per_atom": 24, "magnetic_order": "none"}, "notes_on_the_results": {"notes": ["The plasma frequency is 5.28 eV in the ab plane and 4.28 along c, with a root mean square of 4.97. On their own k-mesh, these sums have 1.07 states per eV and atom at the Fermi level.", "The resistivity times λ is 7.53 × 10⁻¹⁶ Ω m² in the ab plane and 10.5 along c, with a harmonic mean of 8.33.", "The remaining notes are on the crystal's structure and ground state.", "The crystal lies 24 meV per atom above another structure of this formula, one built by analogy with a form of ScMoRh₆, in space group P4/mmm too but with its atoms arranged differently."]}, "run_times": {"this_property": ["r²SCAN single point with band energies, 2 runs (8 atoms, 384 k-points): 20 s (bands at 75 k-points) and 23 s (bands at 175 k-points) on 4 vCPUs (Intel Xeon).", "r²SCAN single point with band energies, 9 runs (8 atoms, 384 k-points): from 9 s (bands at 320 k-points) to 19 s (bands at 1,105 k-points) on 16 vCPUs, summing to 1.9 min.", "BoltzTraP2, band interpolation and Boltzmann transport, 5 runs (8 atoms, 9 bands): from 5 s (75 irreducible k-points) to 73 s (2,907 irreducible k-points) on 4 vCPUs (AMD EPYC), summing to 1.8 min.", "Together these used 40 vCPU-minutes."]}}